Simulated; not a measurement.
{"formula": "LuRuB2", "space_group": "Pnma", "property": "plasma frequency and Fermi velocity", "method": {"name": "r²SCAN", "program": "The DFT code and BoltzTraP2 26.3.1", "known_error": "In our tests on 28 metals, its plasma frequencies missed the measured ones by 13% in the median and were mostly too high, most of all in the magnets Fe and FeSn, at 1.7 and 2.6 times the measured."}, "notes": ["BoltzTraP2 interpolated the bands from 495 irreducible k-points. The sums over the Fermi surface are at 300 K, without spin–orbit coupling. The plasma frequency is Drude's, unscreened. All electrons are taken to have one mean free path λ, which isn't calculated. Correlations that make electrons heavier are left out."], "values": {"plasma_frequency_eV": 2.09, "rms_fermi_velocity_1e5_m_per_s": 1.82, "resistivity_times_mean_free_path_1e-16_ohm_m2": 22.4, "lowest_plasma_frequency_eV": 1.97, "highest_plasma_frequency_eV": 2.19, "resistivity_times_mean_free_path_along_best_axis_1e-16_ohm_m2": 20.5, "resistivity_times_mean_free_path_along_worst_axis_1e-16_ohm_m2": 24.7}, "structure": {"cell": {"a": 5.788, "b": 5.237, "c": 6.26}, "sites": [["Lu", "4c", 0.0107, 0.25, 0.1665], ["Ru", "4c", 0.1806, 0.25, 0.6808], ["B", "8d", 0.1363, 0.583, 0.4633]], "relaxed_in": "r²SCAN", "starting_structure": "a measured one from the Crystallography Open Database"}, "ground_state": {"method": "r²SCAN", "program": "dft", "energy_above_hull_meV_per_atom": 0, "magnetic_order": "none"}, "notes_on_the_results": {"notes": ["The plasma frequency is 2.19 eV along b, 2.10 along a and 1.97 along c, with a root mean square of 2.09. On their own k-mesh, these sums have 0.60 states per eV and atom at the Fermi level.", "The resistivity times λ is 20.5 × 10⁻¹⁶ Ω m² along b, 22.4 along a and 24.7 along c, with a harmonic mean of 22.4."]}, "run_times": {"this_property": ["r²SCAN single point with band energies, 5 runs (16 atoms, 240 k-points): from 14 s (bands at 84 k-points) to 25 s (bands at 495 k-points) on 16 vCPUs (AMD EPYC), summing to 1.7 min.", "BoltzTraP2, band interpolation and Boltzmann transport, 3 runs (16 atoms, 5 bands): from 3 s (84 irreducible k-points) to 4 s (495 irreducible k-points) on 4 vCPUs (AMD EPYC), summing to 10 s.", "Together these used 28 vCPU-minutes."]}}